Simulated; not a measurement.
{"property": "capture of carriers at a defect's level", "host": "4H-SiC", "formula": "SiC", "space_group": "P6_3mc", "defect": "an interstitial Ir", "symbol": "Ir_i", "level": "(+2/+1)", "method": "Every value is calculated by DFT, and not measured, in our plane-wave PAW DFT code. Each is under its method's name: the screened hybrid HSE06; DD-r²SCAN, which is r²SCAN with a share of 1/ε∞ = 0.151 of unscreened exact exchange; the middle-range hybrid HISS; or plain r²SCAN, whose gap is too narrow. The cell has 160 sites, on r²SCAN's lattice, with a shifted 2×2×2 k-mesh and smooth cutoffs centred on 390 eV (HSE06 and HISS) and 570 eV (DD-r²SCAN and r²SCAN). Each charge's start came from a search of many sites, shapes and spins in r²SCAN and HSE06. HSE06 relaxed those starts. To find two states that a downhill path joins, one charge's structure is then given the other charge and relaxed. Each method relaxed both states at those spins, and followed each along the line through the minima, with closed shells kept unpolarised. Lower electronic states were searched for at both minima's structures, and not at the other points. The points take a looser SCF tolerance than the default, which moved a test's energy by under 0.2 meV. Where the carrier leaves its orbital on the defect, the difference of the two curves is extended as a straight line. Levels have Kumagai and Oba's correction (Phys. Rev. B 89, 195205), and count from that method's own band edges. The ions beyond the cell are added, as a second vibration that a point charge displaces, to the relaxation energies, Huang–Rhys factors, light, barriers and cross-sections. Cross-sections follow Alkauskas, Yan and Van de Walle (Phys. Rev. B 90, 075202), on each method's anharmonic curves. All take HSE06's electron–phonon coupling with the bands within 26 meV of the edge, uncorrected for the cell's charge, and a point charge's Sommerfeld factor at HSE06's harmonic mean mass. That analysis is by our own code. There is no spin–orbit coupling, dispersion term, vibrational entropy or narrowing of the gap by vibrations.", "lab_check": {"result": "This kind missed most of the marks that were set before it was compared with measurements. Only its levels passed. The figures are HSE06's, mostly for Si, Ge and GaN, and no gate oxide or silicon nitride was checked.", "levels": "Passed in HSE06 and DD-r²SCAN, and missed in the other two. 55 of 57 were found, and missed by 0.13 eV on average (10% of the gap), and by up to 0.67. DD-r²SCAN's missed by 0.13, HISS's by 0.18 and r²SCAN's by 0.28. Differences within a host missed by 0.14 eV, which is 90% of their mean size, though those over 0.2 eV had the right sign in 93% of pairs. The only three in oxides (Ga₂O₃ and ZnO) were all about 0.4 eV too shallow (34 to 71% of their depth). HSE06's gaps of GaN and AlN are 8% too narrow, and the other hybrids' 5 to 16% too wide. Oxides' gaps may be further off.", "relaxation_energies": "Missed. 20 were too large by 0.17 eV on average (53% of the measured mean), as an offset and not a factor, and the other hybrids' were larger still. In GaN about 0.07 eV of that comes from how the measured ones are defined. Changes within a host were good to 28%, and those over 0.1 eV had the right sign in 96% of pairs. Ten phonon energies were 37% too low, largely as they leave out the ions beyond the cell.", "light": "Missed. All 16 energies were too low, by 0.45 eV on average (17%; DD-r²SCAN's missed by 12% and HISS's by 11%) and by up to 1.3 in ZnO, though changes over 0.2 eV within a host all had the right sign. Ten widths in GaN were within 11% on average, but their order was unreliable.", "cross_sections": "Missed badly. 30 of 44 got a value. The 16 that release under three times their relaxation energy were off by a median factor of 10, and by up to 10⁵. The other 14 were off by a median factor of about 6,000, and by up to 10¹⁰ or more, nearly all too low, as were all 7 at attractive centres.", "barriers": "Missed. The cross-sections' own had a value for only 11, which missed by 0.02 eV on average, or as much as their size. Of the 16 classical barriers on the curves, 8 were under 0.1 eV, and the rest were 0.12 to 2.3 eV. So a high barrier or a small cross-section here doesn't show that the real capture is slow."}, "known_error": "A random sample, of 69 levels of 25 defects, was repeated in HSE06 in a cell about twice as large, at one k-point. In gaps over 2 eV the levels moved by 0.3% of the gap on average, the relaxation energies by 1.5% of their mean and the barriers by 5% of theirs. In narrower gaps those were 1.3%, 7% and 27%, the last mostly in a few cases. Cross-sections typically moved under twofold, but at worst by over 10⁵ (in Ge). By the later, fuller set of those repeats, about one in nine distances between the minima, and one in seven Huang–Rhys factors, moved by 10% or more. Searching 26 crossings in all coordinates changed their barriers by about 20% of their mean, and lowered 5 by over 0.1 eV. In a small cell, VASP's HSE06 repeated 172 sums of the two relaxation energies to 0.3% of their mean in the wider gaps, and to 0.5% in the narrower. In one more it ended in another electronic state, and was 55% higher. A barrier that rests on an extended curve is rough. Searching 47 defects again, with three times the random moves, found a state that was over 0.1 eV lower at 5 of their 154 stable charges (3%), all in oxides.", "definitions": "Q is the mass-weighted distance along the straight line from the higher charge's minimum (x = 0) to the lower's (x = 1). A charge's relaxation energy is its energy at the other's structure above its own minimum. Its phonon energy is from the cell's curvature along Q about that minimum, and its Huang–Rhys factor counts the phonons in its relaxation. A barrier on the curves is the least classical energy at which the two states meet, with the carrier at its band's edge. Tunnelling or a crossing off the line can make a real activation energy far lower, and a repulsive centre's field adds to it. Marcus's is (released − λ)²/4λ, for the mean relaxation energy λ, where the two are within twofold. A capture is inverted if it releases more than the final charge's relaxation energy. Light's energies are vertical ones, between the level and that band's edge. They're given where they lie in the gap and both charges keep the carrier on the defect, and don't show that it glows. A width is at half height, for a Gaussian. It takes one vibration along the line for all those in the cell, and so is narrower than they would give wherever soft and stiff ones both take part. A cross-section is for direct capture by many phonons alone, into one final structure, and is the coefficient over √(3kT/m), with the density-of-states mass. It leaves out capture through excited or hydrogen-like states, other vibrations, Auger capture and light, so a real one can be far larger. The carrier is taken to be in its band, though many oxides trap holes by themselves. A host's atom between the sites, with an empty site beside it, has sometimes just swung aside by about 1 Å, with its bonds whole. A small v is a vacancy.", "notes_with_values_in_HSE06_unless_they_name_another_method": ["Some of these results are doubtful; see the notes after them."], "band_gap_eV": {"HSE06": 3.14, "DD-r²SCAN": 3.5, "HISS": 3.68, "r²SCAN": 2.61}, "level_above_valence_band_eV": {"HSE06": 1.59, "DD-r²SCAN": 1.76, "HISS": 1.95, "r²SCAN": 1.23}, "distance_between_the_minima_u½Å": {"HSE06": 3.35, "DD-r²SCAN": 3.36, "HISS": 3.16, "r²SCAN": 3.53}, "longest_move_of_an_atom_Å": {"HSE06": 0.2, "DD-r²SCAN": 0.2, "HISS": 0.18, "r²SCAN": 0.21}, "part_of_each_relaxation_energy_from_ions_beyond_the_cell_eV": 0.09, "states": [{"charge": 2, "net_spin_μB": 1, "structure_in_HSE06": "One Ir lies between the sites, with 6 C at 2.17 to 2.36 Å and 6 Si at 2.18 to 2.67 Å. Only an atom's twelve nearest neighbours are counted, and others may be as near as the last.", "relaxation_energy_eV": {"HSE06": 0.74, "DD-r²SCAN": 0.75, "HISS": 0.81, "r²SCAN": 0.68}, "phonon_energy_meV": {"HSE06": 22, "DD-r²SCAN": 22, "HISS": 25, "r²SCAN": 20}, "Huang_Rhys_factor": {"HSE06": 30.0, "DD-r²SCAN": 30.0, "HISS": 30.0, "r²SCAN": 30.0}}, {"charge": 1, "net_spin_μB": 0, "structure_in_HSE06": "One Ir lies between the sites, with 6 C at 2.15 to 2.73 Å and 6 Si at 2.16 to 2.67 Å. Only an atom's twelve nearest neighbours are counted, and others may be as near as the last.", "relaxation_energy_eV": {"HSE06": 0.67, "DD-r²SCAN": 0.7, "HISS": 0.76, "r²SCAN": 0.61}, "phonon_energy_meV": {"HSE06": 25, "DD-r²SCAN": 25, "HISS": 27, "r²SCAN": 23}, "Huang_Rhys_factor": {"HSE06": 24.0, "DD-r²SCAN": 25.0, "HISS": 25.0, "r²SCAN": 23.0}}], "electron_capture": {"reaction": "Ir_i(+2) + e⁻ → Ir_i(+1)", "centre": "attractive", "energy_released_eV": {"HSE06": 1.55, "DD-r²SCAN": 1.75, "HISS": 1.73, "r²SCAN": 1.38}, "barrier_on_the_curves_eV": {"HSE06": "not found, as the level stops moving", "DD-r²SCAN": "not found, as the level stops moving", "HISS": "not found, as the level stops moving", "r²SCAN": "not found, as the level stops moving"}, "Marcus's_barrier_eV": {"HSE06": 0.25, "DD-r²SCAN": 0.36, "HISS": 0.29, "r²SCAN": 0.21}, "emitted_light_eV": {"HSE06": 0.88, "DD-r²SCAN": 1.05, "HISS": 0.98, "r²SCAN": 0.77}, "its_width_at_0_K_eV": {"HSE06": 0.3, "DD-r²SCAN": 0.31, "HISS": 0.33, "r²SCAN": 0.28}, "absorbed_light_that_frees_the_carrier_eV": {"HSE06": 2.29, "DD-r²SCAN": 2.5, "HISS": 2.55, "r²SCAN": 2.06}, "no_cross_section": "The curves give none."}, "hole_capture": {"reaction": "Ir_i(+1) + h⁺ → Ir_i(+2)", "centre": "repulsive", "energy_released_eV": {"HSE06": 1.59, "DD-r²SCAN": 1.76, "HISS": 1.95, "r²SCAN": 1.23}, "Marcus's_barrier_eV": {"HSE06": 0.28, "DD-r²SCAN": 0.37, "HISS": 0.43, "r²SCAN": 0.13}, "emitted_light_eV": {"HSE06": 0.85, "DD-r²SCAN": 1.01, "HISS": 1.13, "r²SCAN": 0.55}, "its_width_at_0_K_eV": {"HSE06": 0.35, "DD-r²SCAN": 0.35, "HISS": 0.38, "r²SCAN": 0.33}, "absorbed_light_that_frees_the_carrier_eV": {"HSE06": 2.27, "DD-r²SCAN": 2.45, "HISS": 2.7, "r²SCAN": 1.84}, "direct_multiphonon_cross_section_at_300_K_cm²": {"HSE06": 1.6e-20, "DD-r²SCAN": 1.3e-21, "HISS": 2.4e-22, "r²SCAN": 1.1e-18}, "its_range_among_the_hybrids_in_decades": 1.8, "in_HSE06": {"coupling_eV_per_u½Å": 0.019, "coupling_taken_at": "Ir_i(+2)", "Sommerfeld_factor_at_300_K": 0.0028, "coefficient_at_300_K_cm³_per_s": 1.5e-13, "cross_section_cm²": {"150 K": 9.3e-22, "450 K": 9.4e-20}, "its_activation_energy_near_300_K_eV": 0.11}}, "agreement_between_methods": {"the_level_lies": {"in the gap's upper half": "HSE06, DD-r²SCAN and HISS", "in the gap's lower half": "r²SCAN"}, "the_electron's_capture_is": {"inverted": "HSE06, DD-r²SCAN, HISS and r²SCAN"}, "the_hole's_capture_is": {"inverted": "HSE06, DD-r²SCAN, HISS and r²SCAN"}, "range_of_λ_among_the_hybrids_as_percent_of_its_mean": 11}, "atoms_in_HSE06": {"orbital_that_takes_the_carrier": "By Löwdin's projections at x = 0.5 and one k-point, which can make like atoms differ, it has 39% on Ir1 (mostly d), 11% on C6 (mostly p), 6% on C5 (mostly p) and 5% on Si1 (mostly p), and 4% on the half of the atoms that is furthest from the defect.", "bonds_and_near_distances_that_change_most_Å_from_+2_to_+1": ["C6–Ir1 2.361 → 2.726", "Si5–Ir1 2.628 → 2.463", "Si4–Ir1 2.628 → 2.464", "C5–Si6 1.856 → 1.782", "C1–Si5 1.964 → 2.038", "Si4–C2 1.964 → 2.037"], "columns": "atom | place at x = 0, in Å from the defect's middle | move to x = 1, in Å | moments at x = 0 and 1, in μB | Bader charges likewise", "nearest_atoms": ["Ir1 | 0.00 0.00 0.00 | 0.10 0.06 0.16 | 0.45 0.00 | -0.28 -0.61", "C1 | -1.58 0.87 1.21 | -0.05 -0.04 -0.01 | 0.01 0.00 | -2.58 -2.59", "C2 | -0.04 -1.80 1.21 | -0.05 -0.02 -0.01 | 0.01 0.00 | -2.58 -2.59", "Si1 | 1.76 1.02 -0.78 | 0.02 0.01 -0.02 | 0.03 0.00 | 2.77 2.75", "Si2 | -0.09 -2.03 -0.82 | -0.13 0.10 0.00 | 0.03 0.00 | 2.77 2.76", "Si3 | -1.80 0.94 -0.82 | 0.02 -0.17 0.00 | 0.03 0.00 | 2.77 2.76", "C3 | -0.03 1.76 -1.33 | 0.02 -0.03 0.01 | 0.01 0.00 | -2.48 -2.48", "C4 | 1.51 -0.90 -1.33 | -0.01 0.03 0.01 | 0.01 0.00 | -2.48 -2.48", "C5 | 1.59 0.92 1.25 | 0.10 0.06 0.05 | 0.06 0.00 | -2.61 -2.59", "C6 | -1.65 -0.95 -1.40 | -0.12 -0.07 -0.10 | 0.10 0.00 | -2.60 -2.81", "Si4 | 1.58 -0.92 1.88 | 0.01 0.02 -0.01 | 0.01 0.00 | 2.84 2.80", "Si5 | -0.01 1.83 1.89 | 0.02 0.00 -0.01 | 0.01 0.00 | 2.84 2.80", "Si6 | 3.11 1.80 1.83 | 0.04 0.03 0.01 | 0.04 0.00 | 2.88 2.91"]}, "curves_in_HSE06": {"columns": "x | Q in u½Å | the cell's energy in eV above its own minimum, of Ir_i(+2) | of Ir_i(+1). Brackets mark a point that the curve leaves out, as one charge's electrons are changing their state there or before it, and a dash one that wasn't obtained.", "points": ["-1.53 | -5.13 | 2.609 | (3.240)", "-1.28 | -4.28 | 1.549 | (2.261)", "-0.93 | -3.11 | 0.641 | 1.450", "-0.46 | -1.54 | 0.144 | 0.934", "0.00 | 0.00 | 0.000 | 0.586", "0.25 | 0.84 | 0.041 | 0.378", "0.50 | 1.68 | 0.165 | 0.186", "0.75 | 2.52 | 0.369 | 0.050", "1.00 | 3.35 | 0.650 | 0.000", "1.42 | 4.77 | 1.275 | 0.165", "1.80 | 6.03 | 2.001 | 0.617", "2.18 | 7.31 | (2.981) | 1.416", "2.57 | 8.61 | – | 2.618"]}, "host_crystal": {"primitive_cell_Å": ["3.0779 0.0000 0.0000", "-1.5390 2.6655 0.0000", "0.0000 0.0000 10.0772"], "supercell_matrix": [[0, 4, 0], [2, -1, -1], [-5, -2, 0]], "nearest_image_Å": 12.3, "means_over_directions_in_r²SCAN": {"optical_permittivity": 6.64, "static_permittivity": 10.0, "mean_longitudinal_optical_phonon_meV": 121}, "masses_of_one_band_and_valley_in_HSE06": {"electron": {"density_of_states": 0.35, "harmonic_mean": 0.34}, "hole": {"density_of_states": 1.6, "harmonic_mean": 0.68}}}, "notes_on_the_results": {"notes_with_values_in_HSE06_unless_they_name_another_method": ["Ir_i(+2) is never the lowest charge (a negative U), by at least 0.44 eV: +3 and +1 are equal at 0.85 eV from the valence band's edge.", "This Ir_i(+1) lies 1.19 eV above the lowest that was found at that charge, and so is metastable. The level between the two charges' lowest states is at 0.40 eV from the valence band's edge.", "At the other charge's structure Ir_i(+1) has a lower electronic state than the one whose values are given: by 0.14 eV in HSE06 (net spin 2 μB), 0.21 eV in DD-r²SCAN (net spin 2 μB), 0.17 eV in HISS (net spin 2 μB) and 0.17 eV in r²SCAN (net spin 2 μB).", "In HSE06, DD-r²SCAN, HISS and r²SCAN the level stops moving along the line before it reaches the conduction band. An excited state, which an extended curve may follow, or other motions could still take it there, so this doesn't show that electrons are captured slowly."]}, "run_times": ["HSE06 relaxation and search for lower electronic states in our DFT code, 4 runs (161 atoms): 22 to 26 s each on one H100.", "HSE06 in our DFT code: both charges' relaxations, the points of both curves, and the searches for lower electronic states (161 atoms): 203 s on one H100.", "HSE06 relaxation of the perfect supercell, and band edges in the primitive cell, in our DFT code (160 atoms): 12 s on one H200.", "HSE06 electron–phonon couplings with the band edges in our DFT code (161 atoms): 109 s on one H100.", "DD-r²SCAN in our DFT code: both charges' relaxations, the points of both curves, and the searches for lower electronic states (161 atoms): 408 s on one H100.", "DD-r²SCAN relaxation of the perfect supercell, and band edges in the primitive cell, in our DFT code (160 atoms): 17 s on one H200.", "HISS in our DFT code: both charges' relaxations, the points of both curves, and the searches for lower electronic states (161 atoms): 237 s on one H100.", "HISS relaxation of the perfect supercell, and band edges in the primitive cell, in our DFT code (160 atoms): 33 s on one H200.", "r²SCAN in our DFT code: both charges' relaxations, the points of both curves, and the searches for lower electronic states (161 atoms): 1,637 s on 32 vCPUs (AMD EPYC 9755).", "r²SCAN relaxation of the perfect supercell, and band edges in the primitive cell, in our DFT code (160 atoms): 28 s on 32 vCPUs (AMD EPYC)."]}